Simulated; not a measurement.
{"formula": "NbOF3", "space_group": "P2_12_12_1", "property": "band gap", "method": {"name": "HSE06, without phonons or spin–orbit coupling, but for the values that name the coupling", "program": "dft"}, "notes": ["HSE06's band edges were sought on its k-mesh, at points where the ground state's bands lie at or near their edges, and where its own levels pointed to a narrower gap. So a place that symmetry doesn't fix is usually taken from those bands, and is only rough.", "Coordinates of k are in the reciprocal axes of the conventional cell."], "structure": {"cell": {"a": 4.983, "b": 5.74, "c": 9.299}, "sites": [["Nb", "4a", 0.1484, 0.0887, 0.1433], ["O", "4a", 0.0149, 0.38, 0.2425], ["F", "4a", 0.027, 0.8749, 0.7385], ["F", "4a", 0.1473, 0.6592, 0.4954], ["F", "4a", 0.2119, 0.1161, 0.5071]], "relaxed_in": "r²SCAN", "starting_structure": "a calculated one from the Materials Project"}, "values": {"band_gap_eV": 5.41, "gap_type": "indirect, but nearly direct", "valence_top_at": "Γ", "conduction_bottom_at": "zone-boundary point k = (0, 0, 0.5)", "least_direct_gap_eV": 5.43, "least_direct_gap_at": "near k = (0.38, 0, 0.08)", "band_gap_with_spin_orbit_eV": 5.38}, "ground_state": {"method": "r²SCAN", "program": "dft", "energy_above_hull_meV_per_atom": 0, "band_gap_eV": 4.33, "magnetic_order": "none"}, "notes_on_the_results": {"notes": ["The gap with spin–orbit coupling is HSE06's, less the 0.03 eV that the coupling takes from the gap in r²SCAN on this structure."], "on_the_method": {"known_error": "In our tests on 35 oxides of early transition metals to which it gave over 4 eV, HSE06's gap was always wider than the measured one, mostly an edge of absorption, by 1.0 eV on average."}}, "run_times": {"this_property": ["HSE06 single point with band energies (20 atoms, 24 k-points, bands at 7 k-points): 41 s on 16 vCPUs (AMD EPYC).", "r²SCAN+SOC single point with band energies (20 atoms, 36 k-points, with a search for the band edges over many further k-points): 64 s on 16 vCPUs (AMD EPYC).", "Together these used 28 vCPU-minutes.", "Of these, the runs added for a study of the band edges with spin–orbit coupling (methods run: r²SCAN+SOC) used 17 vCPU-minutes.", "A calculation may also rest on runs that weren't added for it."]}}